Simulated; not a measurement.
{"formula": "Li2In2SiSe6", "space_group": "Cc", "property": "relaxed structure and ground state", "method": {"name": "HSEsol", "program": "dft", "in_general": "The crystal is relaxed with density functional theory in a plane-wave PAW code, using HSEsol, a hybrid of PBEsol with a quarter of exact exchange at short range, with spin. DFT starts from a learned potential's guess (PET-MAD or PET-OMat) where that lies near the starting structure, and from the starting structure too where the guess goes far. A few collinear magnetic orders are tried wherever a moment survives, and the relaxation keeps the starting symmetry unless such an order lowers it. All this is at 0 K, for perfectly ordered crystals, without zero-point energy, spin–orbit coupling, a Hubbard U or long-range dispersion forces. Here r²SCAN relaxes each crystal first and searches its magnetic orders. HSEsol then relaxes it again on a coarser k-mesh, and its energy is corrected to the usual mesh by the change that r²SCAN shows between the two. In HSE06, where we tested it, that leaves an error of about 2 meV per atom in an insulator, and up to 20 in a metal. Where both functionals give a crystal no moments and a gap of over 0.15 eV, and r²SCAN shows that the coarser mesh displaces its structure, that is corrected in the same way.", "caveats": ["HSEsol keeps HSE06's screening length, which HSE06's authors chose partly by its agreement with 13 solids' measured band gaps, and this crystal may have been among them."]}, "structure": {"cell": {"a": 12.596, "b": 7.368, "c": 12.545, "beta": 109.85}, "sites": [["Li", "4a", 0, 0.1011, 0], ["Li", "4a", 0.2092, 0.2996, 0.6634], ["In", "4a", 0.0209, 0.4062, 0.3107], ["In", "4a", 0.3436, 0.0674, 0.0071], ["Si", "4a", 0.2742, 0.2318, 0.2501], ["Se", "4a", 0.0161, 0.2555, 0.4944], ["Se", "4a", 0.1984, 0.262, 0.0611], ["Se", "4a", 0.2037, 0.0191, 0.8016], ["Se", "4a", 0.2287, 0.4789, 0.3319], ["Se", "4a", 0.3954, 0.232, 0.6206], ["Se", "4a", 0.4632, 0.2479, 0.3028]], "relaxed_in": "HSEsol", "starting_structure": "a measured one from the Crystallography Open Database", "before_relaxation": {"space_group": "Cc", "cell": {"a": 12.621, "b": 7.379, "c": 12.58, "beta": 109.7}, "sites": [["Li", "4a", 0, 0.099, 0], ["Li", "4a", 0.2094, 0.312, 0.6569], ["In", "4a", 0.0208, 0.4053, 0.3112], ["In", "4a", 0.3433, 0.0672, 0.0079], ["Si", "4a", 0.2745, 0.2318, 0.2524], ["Se", "4a", 0.0157, 0.2563, 0.4948], ["Se", "4a", 0.1995, 0.2632, 0.0634], ["Se", "4a", 0.2034, 0.0186, 0.8032], ["Se", "4a", 0.2287, 0.4793, 0.3331], ["Se", "4a", 0.3962, 0.2323, 0.6213], ["Se", "4a", 0.4631, 0.2473, 0.3029]]}}, "values": {"volume_Å3_per_atom": 24.89, "density_g_per_cm3": 4.52, "formation_energy_eV_per_atom": -0.877, "band_gap_eV": 2.43, "least_direct_gap_eV": 2.43, "magnetic_order": "none"}, "measured": ["Measured at an unlisted temperature: a = 12.621 Å, b = 7.379 Å, c = 12.580 Å and β = 109.70° (Yin et al., Inorganic Chemistry, 2012; COD 4329225). The relaxed volume is 0.7% smaller. In the measured cell, the relaxed fractional coordinates put every atom within 0.13 Å of its measured place."], "notes_on_the_results": {"notes": ["Relaxed Li₂In₂SiSe₆: space group Cc, 22 atoms in the primitive cell, 24.89 Å³ per atom, 4.52 g/cm³", "Neighbours: Li1 and Li2 have 4 Se at 2.61 to 2.71 Å [LiSe₄, with angles of 86 to 123°]. In1 and In2 have 4 Se at 2.58 to 2.61 Å [InSe₄ tetrahedron, angles 92 to 118°]. Si has 4 Se (1 at 2.24, 2 at 2.25 and 1 at 2.26 Å) [SiSe₄ tetrahedron, angles 103 to 116°]. Se1 and Se5 have 2 In at 2.58 to 2.59 Å and 2 Li at 2.62 to 2.65 Å. Se2, Se3, Se4 and Se6 have 1 Si at 2.24 to 2.26 Å, 1 In at 2.59 to 2.61 Å and 1 Li at 2.61 to 2.71 Å. The shortest Li–Si distance is 3.63 Å, In–Si 3.65 Å, In–In 3.85 Å and Li–In 3.98 Å.", "DFT ends in this structure both from the starting structure and from a learned potential's guess.", "Formation energy: −0.877 eV per atom, from bcc Li (space group Im-3m), tetragonal In (space group I4/mmm), Si (space group Fd-3m) and trigonal Se (space group P3_121).", "Magnetism: no moments.", "r²SCAN had relaxed the crystal to 25.88 Å³ per atom.", "Band gap (HSEsol): 2.43 eV, direct, at Γ. On this structure r²SCAN's gap is 2.06 eV, and direct."]}, "run_times": {"this_calculation": ["The learned potential PET-MAD, first guess at the structure, which DFT may not use (22 atoms): 19 s on 4 vCPUs (AMD EPYC).", "r²SCAN single point, 2 runs (22 atoms): 38 s (18 k-points, spin-polarised) and 40 s (15 k-points) on 4 vCPUs.", "r²SCAN single point, 3 runs (22 atoms): from 29 s (75 k-points) to 36 s (24 k-points, spin-polarised) on 16 vCPUs, summing to 1.7 min.", "r²SCAN relaxation, 2 runs (22 atoms, 5 steps): 25 s (15 k-points) and 29 s (18 k-points) on 16 vCPUs (Intel Xeon).", "HSEsol relaxation (22 atoms, 15 k-points, 5 steps): 29 min on 16 vCPUs (Intel Xeon).", "r²SCAN single point with band energies (22 atoms, 24 k-points, bands at 54 k-points): 28 s on 16 vCPUs (Intel Xeon).", "r²SCAN single point with band energies (22 atoms, 24 k-points, bands at 5 k-points): 68 s on 4 vCPUs (Intel Xeon).", "HSEsol single point (22 atoms, 24 k-points): 3.6 min on 32 vCPUs (Intel Xeon).", "Together these used 11 vCPU-hours."]}}